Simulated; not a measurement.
{"formula": "K2CaCdSb2", "space_group": "P-4m2", "property": "Bader charges", "method": {"name": "r²SCAN+rVV10, with Bader's analysis of the density", "program": "our DFT code", "known_error": "In our tests on over 100 crystals, our DFT code's and VASP's mean charges of an element differed by 0.01 e in the median, and by about 0.3 e at most, in perchlorates, where our DFT code's match a calculation with all the electrons."}, "notes": ["A Bader charge is not an oxidation state: in a salt it's usually smaller, and in an alloy it also counts how the atoms share the space.", "Our own script averages the atoms' charges, and gives any maximum of the density on a bond between two like atoms of a non-metal or metalloid to those atoms.", "The values leave out spin–orbit coupling.", "The remaining notes are on the crystal's structure and ground state.", "Without spin–orbit coupling, a narrow gap in r²SCAN+rVV10 of a compound of Sb, Te, Hg or Tl can be too wide as well as too narrow.", "With spin–orbit coupling a gap in r²SCAN+rVV10 is usually too narrow, so it needn't be nearer the real one than the gap without."], "values": {"mean_charges_e": {"K": 0.76, "Ca": 1.35, "Cd": 0.09, "Sb": -1.48}, "mean_basin_volumes_Å3": {"K": 24.8, "Ca": 15.3, "Cd": 27.6, "Sb": 55.8}}, "structure": {"cell": {"a": 4.954, "c": 8.315}, "sites": [["K", "2g", 0, 0.5, 0.354], ["Ca", "1a", 0, 0, 0], ["Cd", "1b", 0.5, 0.5, 0], ["Sb", "2g", 0, 0.5, 0.7866]], "relaxed_in": "r²SCAN+rVV10", "starting_structure": "a calculated one from the Open Quantum Materials Database"}, "ground_state": {"method": "r²SCAN+rVV10", "program": "our DFT code", "energy_above_hull_meV_per_atom": 0, "magnetic_order": "none"}, "run_times": {"this_property": ["Our DFT code, r²SCAN+rVV10 single point with Bader charges (6 atoms, 192 k-points): 21 s on 4 vCPUs (Intel Xeon)."]}}